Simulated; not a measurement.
{"material": "amorphous SiO₂/largely crystalline HfO₂ with an oxide layer of W, at 3.6×10¹⁴ cations/cm²", "family": "thinner and thicker dipole layers between amorphous silica and largely crystalline hafnia", "design": {"dopant": "W", "codopant": null, "share": 50, "cations": 4}, "added_cations_1e14_per_cm2": {"W": 3.63}, "method": "Learned potentials made this structure. NEP89 quenched the two films, and PET-MAD relaxed them, and then, with every mass set to 25 u, melted the middle of the stack at 5000 K, held it at 3200 K for 4.5 ps, cooled it to 1400 K in 9 ps and then to 100 K, and relaxed it. r²SCAN at 500 eV (PAW, Γ point, dipole correction) then relaxed it for up to 12 steps, towards 0.12 eV/Å. Atoms tagged 0 stayed where the potentials put them, and those tagged 2 moved as one body. The undoped stacks' and crystalline oxides' values were calculated beforehand in the DFT code, with the same PAW files. A threshold shift is the vacuum step of a blank, which is the same stack with a layer of HfO₂, less this stack's. The blank's layer has as many cations as this one. What HSE06 adds to the blank is taken from a blank with eight. No cell was tested for whether bonds still join the silica to the hafnia.", "check_against_measurements": "At this dose the method failed its check. With La, Al and Y, mean shifts from the blank were 0.165 V off, where predicting no shift gives 0.166, though the three came out in the measured order. From the stack with no layer, which wasn't the check's zero, they were 0.05 V off. The measured values were interpolated or scaled from other doses, and the other elements and quantities are unchecked at this one. No measured shift was compared for W.", "limits": "There is no silicon channel, gate metal or fixed charge, and the layer was put at the interface by hand. The potentials have no explicit long-range electrostatics. PET-MAD's energies favour large dipoles more than r²SCAN's do, so it probably exaggerates differences between layers. The slab's free faces can set its gap. The melt's height is fixed by an assumed volume for each oxide, which the added thickness mostly repeats.", "note": "This is one small glass. Its step scatters from glass to glass by 0.6 to 1.2 V, depending on the layer, so only the mean of many is a prediction. A state's shares are as the DFT code divides it among the atoms, and another division would give other shares.", "zero_of_the_shifts": "The blank only adds HfO₂ to HfO₂, which should shift nothing, yet its vacuum step lies 0.21 ± 0.05 V from that of the stack with no layer, for an unknown cause. So the zero of these shifts is unsure by about that much, and those from the blank were mostly more negative than the measured ones. This layer's mean shift is negative from the blank and positive from the stack with no layer, so the calculation doesn't show which way it moves a threshold.", "threshold_shift_of_all_cells_V": {"mean": -0.189, "standard_error": 0.075, "cells": 126, "mean_from_the_stack_with_no_layer": 0.023}, "r2SCAN": {"vacuum_step_hafnia_less_silica_eV": -2.197, "slab_gap_eV": 3.235, "highest_filled_state_shares": {"O": 0.95, "Si": 0.01, "Hf": 0.03, "W": 0.0}, "lowest_empty_state_shares": {"O": 0.4, "Si": 0.01, "Hf": 0.07, "W": 0.52}, "threshold_shift_V": 0.687, "largest_force_left_eV_per_angstrom": 0.584, "dopants": {"W": {"effective_coordination_number": 4.03, "oxygen_bond_angstrom": 1.785, "share_of_its_oxygens_on_Si": 0.12, "share_of_its_oxygens_on_Hf": 0.75}}, "Si_O_Si_bridges": 45, "oxygens_on_one_Si": 6, "O_O_bonds": 0}, "structure_from_the_learned_potentials": {"cell_angstrom": [10.5, 10.5, 29.0], "elements": "O O O O O O Si O Si Si Si O O O O O Si Si Si O O O O O O Si Si Si O O O Si O O O O Si O O O O Si O O O O Si Si O O Si Si O O Si O O O O O Si Si Si Si O O O Si O O O Si O O Hf O O Hf O Hf O O O Hf O Hf O O O O Hf O Hf Hf Hf Hf O O O O O O Hf O O O Hf O Hf O O O O Hf O O Hf Hf O O O Hf O O Hf O Hf O O O Hf Hf O O O Hf Hf O O O O Hf O O O W O O W O O O W O O O O O W O", "tags": "1011100110110100010100100110001000010111100100001000111100111110010101012111221222212211122121112112112221111211222212122112211221112212211122211111111111111111", "positions_angstrom": [[7.966, 2.664, 9.894], [5.072, 6.774, 6.639], [5.403, 6.314, 10.237], [7.744, 4.321, 11.78], [10.365, 0.589, 11.561], [7.881, 7.636, 6.302], [1.552, 8.604, 6.644], [6.138, 8.638, 11.309], [3.837, 6.032, 9.935], [4.148, 9.952, 6.476], [8.722, 0.292, 11.576], [3.173, 7.547, 10.259], [2.979, 3.093, 6.546], [3.774, 0.838, 10.504], [3.766, 5.393, 8.368], [9.77, 1.144, 8.733], [4.413, 2.364, 6.777], [5.725, 9.454, 12.694], [8.202, 1.289, 9.137], [3.181, 4.86, 10.839], [1.189, 4.68, 8.128], [5.832, 3.13, 6.469], [3.797, 9.743, 17.7], [2.469, 7.542, 7.508], [9.342, 5.638, 5.58], [0.086, 4.626, 13.507], [1.64, 8.123, 10.443], [9.357, 4.074, 6.027], [6.7, 7.83, 8.493], [0.802, 9.751, 7.508], [0.879, 6.787, 9.99], [0.252, 5.694, 8.989], [4.373, 0.968, 5.929], [9.897, 6.681, 7.988], [2.63, 5.498, 6.046], [7.935, 6.759, 10.711], [3.447, 0.871, 8.93], [7.978, 1.582, 12.253], [1.093, 9.541, 9.827], [5.744, 2.684, 11.229], [9.733, 5.682, 12.561], [7.42, 2.819, 6.749], [1.883, 1.278, 8.747], [3.496, 2.698, 12.396], [0.444, 3.66, 5.939], [4.423, 2.023, 8.366], [1.805, 4.212, 6.671], [0.62, 0.262, 8.747], [7.1, 9.721, 13.722], [3.784, 10.035, 8.069], [9.432, 7.019, 6.448], [6.34, 7.835, 6.916], [5.271, 0.497, 12.46], [9.72, 4.926, 9.998], [6.558, 7.457, 10.164], [1.213, 3.961, 12.498], [8.34, 2.939, 5.341], [7.462, 1.465, 7.682], [3.329, 5.277, 13.39], [0.908, 5.315, 14.711], [4.539, 1.689, 11.658], [8.794, 5.462, 11.24], [2.812, 4.196, 12.29], [3.541, 6.37, 7.094], [8.438, 3.956, 7.425], [7.932, 0.06, 10.146], [2.795, 9.296, 5.771], [7.338, 2.833, 11.367], [5.598, 9.187, 6.351], [9.014, 9.275, 12.158], [0.24, 7.899, 5.905], [0.121, 9.638, 12.358], [7.835, 2.988, 21.641], [2.788, 2.407, 17.551], [10.125, 2.956, 19.051], [2.93, 6.362, 18.35], [7.834, 9.989, 21.641], [3.996, 1.234, 22.138], [8.206, 1.08, 15.565], [1.331, 6.483, 23.233], [7.878, 1.236, 23.598], [10.363, 6.485, 21.839], [10.362, 2.985, 21.841], [6.977, 3.113, 19.584], [2.626, 4.734, 23.609], [1.331, 2.983, 23.234], [1.288, 0.938, 19.273], [8.995, 8.471, 20.046], [1.179, 7.613, 15.663], [7.878, 4.736, 23.596], [6.585, 2.983, 23.228], [10.229, 6.435, 18.891], [9.248, 4.734, 22.125], [2.9, 3.028, 19.565], [4.248, 9.271, 15.769], [1.491, 6.596, 19.6], [0.185, 1.234, 23.654], [9.352, 1.254, 20.002], [3.711, 7.435, 15.683], [5.439, 1.233, 23.659], [8.17, 6.479, 17.323], [0.269, 10.028, 13.92], [1.331, 9.983, 23.234], [0.184, 4.735, 23.655], [2.585, 6.487, 21.652], [6.518, 7.86, 19.313], [4.844, 6.493, 19.199], [8.968, 4.468, 20.009], [7.211, 9.793, 19.581], [10.361, 9.983, 21.842], [6.856, 6.874, 14.844], [3.979, 4.665, 20.043], [5.109, 9.984, 21.846], [6.585, 6.482, 23.227], [2.626, 1.237, 23.61], [5.438, 8.232, 23.659], [2.916, 9.985, 19.405], [9.248, 1.234, 22.126], [8.428, 10.054, 18.088], [2.583, 2.988, 21.65], [7.836, 6.487, 21.64], [8.265, 6.48, 19.412], [10.474, 2.902, 17.108], [2.626, 8.236, 23.607], [3.998, 8.233, 22.136], [6.525, 1.155, 19.723], [2.752, 5.825, 15.171], [5.438, 4.733, 23.658], [7.877, 8.235, 23.595], [6.531, 5.188, 19.478], [10.254, 10.043, 19.105], [8.876, 2.943, 15.999], [0.184, 8.232, 23.656], [5.109, 2.983, 21.846], [1.236, 4.115, 19.514], [6.585, 9.982, 23.228], [9.249, 8.233, 22.125], [2.411, 10.023, 15.331], [6.312, 9.324, 16.343], [1.276, 8.664, 19.504], [5.11, 6.483, 21.844], [3.996, 4.733, 22.137], [2.583, 9.99, 21.651], [0.393, 9.966, 17.158], [8.194, 2.964, 18.072], [7.731, 9.852, 15.412], [3.904, 4.211, 15.797], [7.191, 4.164, 15.833], [6.865, 5.904, 16.258], [1.221, 8.499, 12.006], [4.724, 8.88, 13.77], [9.146, 8.82, 15.534], [4.306, 2.7, 16.694], [5.343, 3.056, 18.105], [4.762, 1.29, 15.746], [5.386, 6.194, 17.229], [3.79, 1.254, 20.055], [3.939, 8.208, 20.064], [0.798, 9.291, 15.559], [9.601, 3.569, 14.267]]}, "structure_after_r2SCAN": {"cell_angstrom": [10.5, 10.5, 29.0], "elements": "O O O O O O Si O Si Si Si O O O O O Si Si Si O O O O O O Si Si Si O O O Si O O O O Si O O O O Si O O O O Si Si O O Si Si O O Si O O O O O Si Si Si Si O O O Si O O O Si O O Hf O O Hf O Hf O O O Hf O Hf O O O O Hf O Hf Hf Hf Hf O O O O O O Hf O O O Hf O Hf O O O O Hf O O Hf Hf O O O Hf O O Hf O Hf O O O Hf Hf O O O Hf Hf O O O O Hf O O O W O O W O O O W O O O O O W O", "tags": "1011100110110100010100100110001000010111100100001000111100111110010101012111221222212211122121112112112221111211222212122112211221112212211122211111111111111111", "positions_angstrom": [[8.004, 2.646, 9.924], [5.072, 6.774, 6.639], [5.445, 6.224, 10.198], [7.716, 4.272, 11.787], [10.309, 0.544, 11.497], [7.881, 7.636, 6.302], [1.552, 8.604, 6.644], [6.167, 8.579, 11.158], [3.869, 5.974, 9.948], [4.148, 9.952, 6.476], [8.667, 0.241, 11.535], [3.2, 7.49, 10.265], [2.979, 3.093, 6.546], [3.789, 0.759, 10.49], [3.766, 5.393, 8.368], [9.77, 1.144, 8.733], [4.413, 2.364, 6.777], [5.685, 9.26, 12.564], [8.202, 1.289, 9.137], [3.264, 4.785, 10.859], [1.189, 4.68, 8.128], [5.832, 3.13, 6.469], [3.732, 9.223, 17.37], [2.469, 7.542, 7.508], [9.342, 5.638, 5.58], [0.101, 4.326, 13.391], [1.677, 8.095, 10.424], [9.357, 4.074, 6.027], [6.7, 7.83, 8.493], [0.802, 9.751, 7.508], [0.888, 6.775, 9.982], [0.252, 5.694, 8.989], [4.373, 0.968, 5.929], [9.897, 6.681, 7.988], [2.63, 5.498, 6.046], [7.963, 6.681, 10.701], [3.447, 0.871, 8.93], [7.932, 1.503, 12.262], [1.129, 9.524, 9.817], [5.748, 2.58, 11.201], [9.764, 5.508, 12.57], [7.42, 2.819, 6.749], [1.883, 1.278, 8.747], [3.538, 2.557, 12.409], [0.444, 3.66, 5.939], [4.423, 2.023, 8.366], [1.805, 4.212, 6.671], [0.62, 0.262, 8.747], [6.961, 9.24, 13.695], [3.784, 10.035, 8.069], [9.432, 7.019, 6.448], [6.34, 7.835, 6.916], [5.347, 0.352, 12.416], [9.738, 4.89, 9.987], [6.593, 7.366, 10.114], [1.246, 3.809, 12.338], [8.34, 2.939, 5.341], [7.462, 1.465, 7.682], [3.288, 5.063, 13.46], [0.841, 4.777, 14.749], [4.575, 1.558, 11.661], [8.806, 5.379, 11.242], [2.858, 4.062, 12.278], [3.541, 6.37, 7.094], [8.438, 3.956, 7.425], [7.888, 0.047, 10.104], [2.795, 9.296, 5.771], [7.326, 2.78, 11.378], [5.598, 9.187, 6.351], [8.958, 9.214, 12.072], [0.24, 7.899, 5.905], [0.066, 9.585, 12.253], [7.494, 2.187, 21.103], [2.514, 1.568, 17.051], [9.893, 2.178, 18.606], [2.578, 5.502, 17.574], [7.493, 9.188, 21.104], [3.655, 0.433, 21.6], [8.232, 0.488, 15.274], [0.99, 5.682, 22.695], [7.537, 0.435, 23.06], [10.022, 5.684, 21.302], [10.021, 2.184, 21.304], [6.716, 2.315, 19.033], [2.284, 3.933, 23.072], [0.99, 2.182, 22.696], [0.944, 0.376, 18.94], [8.676, 7.718, 19.481], [1.169, 7.184, 15.159], [7.537, 3.934, 23.058], [6.244, 2.182, 22.69], [9.969, 5.666, 18.388], [8.907, 3.933, 21.588], [2.579, 2.22, 19.03], [4.286, 8.813, 15.413], [1.258, 5.736, 19.006], [-0.156, 0.432, 23.116], [8.955, 0.453, 19.495], [3.669, 7.045, 15.495], [5.097, 0.432, 23.121], [7.858, 5.809, 16.817], [0.166, 9.936, 13.83], [0.99, 9.182, 22.696], [-0.157, 3.934, 23.118], [2.243, 5.686, 21.114], [6.208, 7.064, 18.786], [4.61, 5.668, 18.637], [8.687, 3.71, 19.502], [6.924, 9.001, 18.944], [10.02, 9.182, 21.305], [6.584, 6.207, 14.305], [3.606, 3.949, 19.498], [4.768, 9.182, 21.308], [6.244, 5.681, 22.689], [2.284, 0.436, 23.073], [5.097, 7.431, 23.121], [2.645, 9.202, 18.914], [8.907, 0.433, 21.588], [8.294, 9.318, 17.484], [2.242, 2.187, 21.113], [7.494, 5.686, 21.103], [8.009, 5.694, 18.877], [10.32, 2.266, 16.712], [2.285, 7.435, 23.07], [3.656, 7.432, 21.599], [6.25, 0.331, 19.088], [2.641, 5.397, 15.314], [5.097, 3.932, 23.121], [7.536, 7.434, 23.058], [6.256, 4.409, 18.947], [10.032, 9.309, 18.714], [8.783, 2.37, 15.524], [-0.157, 7.431, 23.118], [4.768, 2.182, 21.308], [0.957, 3.417, 19.057], [6.244, 9.181, 22.69], [8.908, 7.432, 21.588], [2.399, 9.576, 15.077], [6.239, 8.627, 16.198], [0.992, 7.881, 19.013], [4.768, 5.682, 21.307], [3.655, 3.932, 21.6], [2.242, 9.188, 21.114], [0.385, 9.389, 16.886], [7.968, 2.245, 17.563], [7.737, 9.256, 15.365], [3.696, 3.421, 15.397], [7.049, 3.51, 15.268], [6.606, 5.212, 15.69], [1.199, 8.463, 11.974], [4.526, 8.598, 13.401], [9.131, 8.231, 15.184], [4.067, 1.939, 16.267], [5.006, 2.35, 17.745], [4.745, 0.625, 15.305], [5.068, 5.292, 16.658], [3.492, 0.477, 19.557], [3.573, 7.332, 19.49], [0.791, 8.869, 15.224], [9.583, 3.155, 13.916]]}, "run_times": ["melt and quench of 2 cells with the learned potential PET-MAD, 64 runs (160 atoms): 2,167 to 4,503 s each on 4 vCPUs (AMD EPYC, Intel Xeon).", "r²SCAN relaxation, 128 runs (160 atoms): 120 to 863 s each on 16 vCPUs (AMD EPYC, Intel Xeon).", "HSE06 single point, 4 runs (160 atoms): 440 to 1,287 s each on 16 vCPUs (AMD EPYC, Intel Xeon)."]}